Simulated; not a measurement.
{"material": "amorphous H₃₈Si₃₄N₂₈ at 1.779 g/cm³", "family": "covalent amorphous films", "design": {"base": "Si", "second": "H", "second_percent": 38, "third": "N", "third_percent": 28, "fourth": null, "fourth_percent": 0, "packing": 73}, "nominal_atomic_percent": {"H": 38.0, "N": 28.0, "Si": 34.0}, "method": "One cell of this glass, which learned potentials quenched from the melt and DFT then relaxed. One cell's values scatter about the glass's. Springs hindered gas molecules from forming while it was hot, and where there is Si they also hinder any O from bonding to C or H. The density is an input. So fast a quench leaves far more dangling bonds than a real film has, and the composition may really crystallise or unmix. VASP then calculated the cells in r²SCAN+rVV10 at one k-point, without spin. A learned potential proposes how the ions follow a strain or a field, and directions in which it slides are pinned. That can leave one cell's modulus a fifth too high. The moduli are Voigt's averages, an upper bound. Neighbours are counted within 0.4 Å of the sum of their covalent radii but not across four-membered rings, and their means are over the atoms other than hydrogen. The mean bond length averages each kind of bond's median, and leaves out bonds to hydrogen. The formation energy is from the elements' crystals and molecules, with no correction. The electrons' responses are plain r²SCAN's. The spectrum is of independent electrons on a finer mesh, with the empty bands raised by HSE06's shift. The index is at 633 nm, from ε∞ in a finite field, with that spectrum's dispersion.", "check_against_measurements": {"summary": "Against measurements on deposited films, at their measured densities, this method's mean error, and its root-mean-square error in a change, were: Young's modulus 15% high and 31% (9 cases, and 4 with no value); index 31% high and 76% (10 cases, and 7 with no value); dielectric constant κ 4% low and 23% (13 cases, and 1 with no value). Over amorphous materials of all sorts, they were 1% high and 2% for 50 bond lengths, and 1% high and 13% for 53 coordination numbers. The index did no better than predicting no change. No formation energy or thermal conductivity was compared.", "properties": {"Young's modulus": {"bar": "missed, with an error in a change of 31%, against a bar of 22% and 143% for predicting no change", "least_change_taken_as_resolved": "37%"}, "dielectric constant κ": {"bar": "missed, with an error in a change of 23%, against a bar of 15% and 40% for predicting no change", "least_change_taken_as_resolved": "27%"}, "mean bond length": {"bar": "missed, with an error in a change of 2.7% among films, against a bar of 2% and 22% for predicting no change", "least_change_taken_as_resolved": "4%"}, "mean coordination number": {"bar": "missed, with an error in a change of 13% (15% among films), against a bar of 10% and 69% for predicting no change", "least_change_taken_as_resolved": "17%"}}, "failed": {"refractive index": "an error in a change of 76%, against a bar of 3.5% and 18% for predicting no change"}}, "atoms_in_the_cell": {"H": 52, "N": 38, "Si": 47}, "density_g_per_cm3": 1.779, "youngs_modulus_gpa": 48.837, "mean_coordination": 3.494, "mean_bond_length_angstrom": 1.781, "formation_energy_ev_per_atom": -0.499, "pressure_gpa": -0.425, "bulk_modulus_gpa": 33.647, "shear_modulus_gpa": 19.409, "failures": [], "structure_from_the_learned_potential": {"cubic_cell_side_angstrom": 12.114, "positions_angstrom": {"H": [[9.157, 3.247, 6.942], [8.234, 8.478, 7.081], [2.138, 0.033, 0.54], [8.37, 2.188, 10.677], [7.685, 10.372, 11.381], [6.702, 8.132, 0.028], [11.155, 9.499, 6.666], [0.753, 9.959, 3.48], [6.402, 0.334, 2.611], [5.674, 7.121, 8.11], [4.533, 3.971, 5.838], [11.285, 10.697, 1.767], [4.536, 1.044, 11.792], [9.656, 0.606, 0.131], [1.656, 4.184, 2.803], [2.033, 1.947, 1.971], [3.93, 5.519, 8.313], [10.806, 8.461, 3.145], [4.539, 2.66, 10.038], [2.602, 8.744, 4.637], [7.837, 0.473, 9.168], [0.898, 2.363, 4.989], [7.037, 3.77, 5.653], [5.14, 9.879, 11.078], [4.059, 0.219, 3.211], [2.696, 6.182, 1.908], [1.552, 11.842, 10.39], [8.042, 4.609, 1.401], [8.147, 7.795, 4.257], [1.22, 9.927, 0.754], [10.205, 3.016, 11.955], [2.511, 4.96, 11.22], [4.246, 7.241, 10.621], [2.881, 3.901, 8.922], [8.02, 6.108, 0.021], [8.071, 6.215, 6.023], [10.721, 10.778, 4.281], [7.479, 5.304, 10.19], [5.281, 11.414, 9.193], [0.096, 6.95, 5.93], [1.199, 6.636, 0.389], [9.771, 0.951, 2.683], [8.555, 5.782, 8.089], [5.41, 6.307, 1.678], [11.675, 3.334, 6.782], [2.514, 8.929, 10.946], [11.171, 5.916, 8.47], [8.497, 9.885, 3.525], [2.607, 0.539, 4.683], [2.984, 2.709, 4.472], [7.443, 3.648, 8.499], [0.274, 0.2, 3.41]], "N": [[9.017, 8.187, 10.922], [11.194, 6.148, 1.948], [10.852, 1.321, 10.094], [3.479, 10.912, 6.471], [7.876, 1.373, 5.679], [6.916, 9.365, 9.171], [12.001, 1.42, 0.624], [3.521, 7.31, 6.611], [4.632, 7.363, 3.913], [5.726, 9.261, 6.626], [11.167, 6.171, 11.079], [9.411, 10.527, 9.364], [0.554, 4.103, 9.683], [4.062, 9.106, 8.797], [8.687, 7.976, 1.739], [7.813, 11.063, 7.107], [2.057, 7.096, 9.089], [11.185, 8.42, 0.496], [9.814, 4.075, 9.627], [9.886, 0.816, 7.569], [4.204, 4.64, 3.31], [0.353, 4.179, 0.351], [10.392, 2.188, 4.962], [9.307, 5.406, 3.715], [2.278, 2.389, 11.482], [0.7, 11.277, 5.77], [10.737, 3.39, 2.462], [11.785, 11.275, 8.508], [5.839, 11.637, 5.05], [11.646, 8.713, 9.826], [1.422, 9.424, 7.803], [6.843, 5.515, 3.667], [11.892, 4.709, 4.623], [5.523, 2.189, 4.254], [2.124, 6.169, 4.476], [11.439, 10.993, 11.347], [1.61, 5.097, 7.033], [8.127, 2.902, 3.387]], "Si": [[3.222, 7.432, 4.898], [4.284, 3.385, 4.499], [11.87, 10.005, 0.599], [9.762, 2.597, 10.429], [8.268, 4.73, 9.083], [2.22, 12.094, 5.985], [11.005, 0.496, 11.634], [7.217, 9.462, 7.459], [7.097, 2.63, 4.739], [8.038, 4.538, 2.857], [10.894, 5.006, 3.222], [0.849, 5.744, 5.547], [8.806, 11.812, 8.364], [1.499, 3.894, 11.147], [2.596, 5.273, 3.064], [1.64, 1.407, 0.655], [11.118, 10.347, 9.756], [8.057, 7.563, 0.153], [5.031, 9.019, 3.229], [5.389, 10.014, 9.634], [9.742, 2.248, 3.359], [11.246, 5.098, 9.693], [11.421, 0.836, 8.456], [0.604, 7.986, 8.466], [2.758, 6.206, 7.75], [10.434, 7.753, 1.914], [0.153, 10.365, 7.112], [8.111, 6.274, 4.561], [7.155, 12.032, 5.949], [11.8, 3.124, 5.322], [5.402, 0.562, 3.67], [3.695, 1.656, 10.724], [12.066, 5.876, 0.449], [8.266, 9.598, 10.259], [5.273, 5.983, 3.118], [4.823, 10.241, 5.458], [1.566, 3.803, 8.25], [0.057, 11.067, 4.178], [3.156, 8.017, 9.992], [2.536, 0.155, 9.364], [1.46, 1.509, 7.738], [11.424, 2.998, 0.957], [7.657, 8.787, 2.946], [2.881, 10.312, 8.016], [4.787, 8.084, 7.442], [10.746, 7.846, 11.004], [9.399, 1.919, 6.357]]}}, "structure_relaxed_by_dft": {"cubic_cell_side_angstrom": 12.114, "positions_angstrom": {"H": [[9.276, 3.264, 6.936], [8.233, 8.474, 7.09], [2.161, 0.052, 0.68], [8.314, 2.174, 10.77], [7.757, 10.22, 11.453], [6.724, 7.245, 11.721], [11.166, 9.575, 6.636], [0.628, 9.873, 3.637], [6.465, 0.464, 2.77], [5.626, 7.152, 8.127], [4.575, 4.12, 5.937], [11.387, 10.64, 1.798], [4.54, 1.08, 11.852], [9.63, 0.571, 0.195], [1.769, 4.209, 2.752], [1.956, 2.047, 2.038], [3.949, 5.548, 8.236], [10.519, 8.43, 3.07], [4.485, 2.673, 10.053], [2.377, 8.75, 4.571], [7.837, 0.476, 9.196], [0.914, 2.248, 4.869], [7.04, 3.843, 5.792], [5.177, 9.823, 11.143], [4.052, 0.361, 3.222], [2.803, 6.203, 1.862], [1.458, 11.951, 10.567], [7.985, 4.648, 1.473], [8.409, 7.845, 4.544], [1.251, 9.82, 0.664], [10.104, 2.966, 12.055], [2.502, 4.954, 11.215], [4.244, 7.247, 10.657], [2.91, 3.961, 8.897], [8.625, 5.719, 11.796], [8.177, 6.017, 6.11], [10.721, 11.028, 4.284], [7.271, 4.949, 10.224], [5.248, 11.423, 9.285], [0.086, 6.928, 5.799], [1.242, 6.604, 0.416], [9.618, 0.967, 2.68], [8.492, 5.867, 8.335], [5.519, 6.223, 1.667], [11.797, 3.243, 6.716], [2.46, 8.9, 10.958], [11.123, 5.847, 8.451], [7.875, 10.128, 1.966], [2.699, 0.743, 4.899], [2.975, 2.901, 4.593], [7.579, 3.596, 8.312], [0.485, 0.156, 3.372]], "N": [[9.045, 8.043, 10.749], [11.204, 6.12, 1.924], [10.81, 1.316, 10.16], [3.462, 11.106, 6.708], [7.865, 1.409, 5.747], [6.926, 9.391, 9.177], [11.987, 1.415, 0.644], [3.516, 7.37, 6.556], [4.63, 7.495, 3.817], [5.706, 9.322, 6.664], [11.23, 6.167, 11.056], [9.424, 10.523, 9.384], [0.56, 4.098, 9.676], [4.045, 9.13, 8.838], [8.601, 7.593, 1.48], [7.817, 11.076, 7.11], [2.072, 7.103, 9.042], [11.128, 8.395, 0.47], [9.779, 4.052, 9.713], [9.898, 0.815, 7.604], [4.294, 4.729, 3.368], [0.319, 4.16, 0.335], [10.399, 2.15, 4.947], [9.364, 5.433, 3.764], [2.264, 2.384, 11.537], [0.719, 11.39, 5.822], [10.694, 3.376, 2.462], [11.809, 11.299, 8.552], [5.73, 11.734, 5.163], [11.683, 8.726, 9.825], [1.424, 9.46, 7.813], [6.907, 5.651, 3.781], [11.961, 4.644, 4.567], [5.503, 2.278, 4.384], [2.188, 6.188, 4.442], [11.423, 10.976, 11.381], [1.616, 5.106, 6.994], [8.109, 2.999, 3.501]], "Si": [[3.219, 7.57, 4.824], [4.313, 3.528, 4.598], [11.893, 9.935, 0.591], [9.707, 2.573, 10.501], [8.219, 4.654, 9.129], [2.231, 0.1, 6.139], [10.98, 0.465, 11.694], [7.212, 9.47, 7.454], [7.085, 2.717, 4.85], [8.041, 4.649, 2.943], [10.902, 5.001, 3.215], [0.888, 5.739, 5.466], [8.794, 11.798, 8.383], [1.491, 3.883, 11.16], [2.696, 5.317, 3.041], [1.628, 1.426, 0.733], [11.132, 10.34, 9.779], [8.171, 7.111, 11.99], [5.355, 9.093, 3.256], [5.401, 10.007, 9.694], [9.67, 2.264, 3.376], [11.23, 5.069, 9.699], [11.404, 0.849, 8.531], [0.565, 7.959, 8.389], [2.767, 6.246, 7.691], [10.29, 7.66, 1.832], [0.174, 10.41, 7.126], [8.229, 6.388, 4.676], [7.109, 12.061, 5.98], [11.85, 3.053, 5.239], [5.388, 0.648, 3.766], [3.682, 1.657, 10.778], [12.081, 5.879, 0.448], [8.29, 9.52, 10.259], [5.369, 6.093, 3.135], [4.668, 10.277, 5.503], [1.579, 3.849, 8.241], [0.088, 11.122, 4.227], [3.143, 7.997, 10.011], [2.458, 0.142, 9.51], [1.431, 1.549, 7.875], [11.409, 2.986, 0.978], [7.28, 8.756, 2.12], [2.847, 10.352, 8.138], [4.77, 8.131, 7.429], [10.77, 7.831, 10.955], [9.427, 1.912, 6.367]]}}, "run_times": ["melt and quenches on learned NEPs in LAMMPS, and an anneal on PET-MAD-S 1.6, 6 runs (136 to 137 atoms): 5,673 to 8,978 s each on 4 vCPUs (AMD EPYC).", "r²SCAN+rVV10 relaxation in VASP, 6 runs (136 to 137 atoms): 681 to 2,514 s each on 16 vCPUs (AMD EPYC, Intel Xeon).", "r²SCAN response to a field in VASP, 4 runs (136 to 137 atoms): 801 to 1,603 s each on 16 vCPUs (AMD EPYC, Intel Xeon).", "r²SCAN response to a field in VASP (again, by damped steps, as the Born charges had missed their sum rule), 3 runs (136 to 137 atoms): 1,883 to 2,993 s each on 16 vCPUs (AMD EPYC).", "r²SCAN+rVV10 force constants in VASP, 4 runs (136 to 137 atoms): 667 to 1,133 s each on 16 vCPUs (AMD EPYC).", "r²SCAN+rVV10 elastic constants in VASP, 6 runs (136 to 137 atoms): 1,201 to 2,112 s each on 16 vCPUs (AMD EPYC, Intel Xeon).", "HSE06 levels in VASP, 4 runs (136 to 137 atoms): 94 to 193 s each on 16 vCPUs (AMD EPYC).", "r²SCAN optical spectrum in VASP, 4 runs (136 to 137 atoms): 443 to 972 s each on 16 vCPUs (AMD EPYC, Intel Xeon)."]}